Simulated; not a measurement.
{"formula": "MgZnS2", "space_group": "I-42d", "property": "Pockels effect", "method": {"name": "r²SCAN perturbation theory for χ⁽²⁾, the Raman tensors, the Born charges and the vibrations at Γ, in a clamped cell at 0 K and at low optical frequency", "program": "The DFT code, with our own scripts for combining those by Veithen, Gonze and Ghosez's formula", "known_error": "In our tests on ten bulk crystals with gaps over 1.5 eV in r²SCAN, a main entry was typically 16% from the measured one and 0.6 to 1.3 times it, but three or four times off against films of AlN and GaN, and other entries were rougher."}, "notes": ["r is in Voigt's notation, with x, y and z along a, b and c. Symmetry gives the entries that aren't listed, and all change sign in the inverted crystal.", "Each largest value is over all polarisations of the light and directions of the field. The field's sense, which isn't given, is the one that makes r positive, and its parts' signs follow that.", "A field E changes the refractive index n by −n³rE/2.", "The remaining notes are on the crystal's structure and ground state.", "The gap in r²SCAN is typically 20 to 30% too narrow, by our tests."], "values": {"largest_r_pm_per_V": 1.03, "largest_n3r_pm_per_V": 9.81, "largest_n3r_over_the_permittivity_along_the_field_pm_per_V": 1.34, "of_the_largest_r": {"light_polarised": "at θ = 53° from z and φ = 45° from x", "field": "at θ = 58° from z and φ = 45° from x", "electrons_part_pm_per_V": 1.03, "ions_part_pm_per_V": -0.01, "clamped_permittivity_along_the_field": 7.34, "vibrations_that_give_most": [{"frequency_cm-1": 146, "part_pm_per_V": 0.09, "kinetic_energy": "43% on S, 34% on Mg and 23% on Zn"}, {"frequency_cm-1": 289, "part_pm_per_V": -0.09, "kinetic_energy": "79% on S and 16% on Zn"}, {"frequency_cm-1": 291, "part_pm_per_V": -0.06, "kinetic_energy": "72% on S and 19% on Zn"}]}, "r_pm_per_V": {"r41": -0.91, "r63": -0.85}, "electrons_parts_pm_per_V": {"r41": -0.89, "r63": -0.91}, "ions_parts_pm_per_V": {"r41": -0.01, "r63": 0.06}, "refractive_indices_for_light_polarised": {"across c": 2.118, "along c": 2.133}}, "structure": {"cell": {"a": 5.538, "c": 11.008}, "sites": [["Mg", "4a", 0, 0, 0], ["Zn", "4b", 0, 0, 0.5], ["S", "8d", 0.2652, 0.25, 0.125]], "relaxed_in": "r²SCAN", "starting_structure": "a calculated one from the Alexandria database"}, "ground_state": {"method": "r²SCAN", "program": "dft", "energy_above_hull_meV_per_atom": 27, "magnetic_order": "none"}, "notes_on_the_results": {"notes": ["The electrons' response keeps r²SCAN's own gap, which is about 3.4 eV on its k-mesh, though a mesh can miss the band edges. The cell is clamped, as above its acoustic resonances, so the part that a piezoelectric strain adds is left out.", "The product n³r is largest for about the same light and field as r.", "The ratio of n³r to the clamped permittivity along the field is largest for about the same light and field as r."]}, "run_times": {"this_property": ["r²SCAN DFPT Raman tensors and χ⁽²⁾ with their ground state (8 atoms, 3×3×3 k-mesh, 7×7×7 k-mesh for the density and further k-points of its own for the field's response): 42 s on 16 vCPUs (AMD EPYC).", "r²SCAN DFPT Γ-point phonons, permittivity and Born charges with their ground state (8 atoms, 75 k-points, further k-points of its own for the field's response): 22 s on 16 vCPUs (Intel Xeon).", "Together these used 17 vCPU-minutes."]}}